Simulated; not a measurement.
{"fragment": "SiH2Cl2", "formula": "SiH2Cl2", "covered_by": "(EtCp)*, 3 in the cell, or 1.9 a nm²", "abbreviations": {"EtCp": "ethylcyclopentadienyl, C7H9"}, "face": "NiSi(111)", "about": "Part of a network of reactions for the thermal atomic layer deposition of NiSi on itself. The slab was cut from the crystal at rev-vdW-DF2's lattice (a = 5.156, b = 3.364, c = 5.600 Å), and is 8.2 Å thick, with its lowest 57% of atoms held and Ni and Si outermost. In rev-vdW-DF2 it had the lowest surface energy, by only 1 to 3%, of 39 endings of 9 low-index faces that aren't polar, each in its smallest cell, at chemical potentials midway between those of the film's equilibria with its two neighbouring solids. In rev-vdW-DF2's tests of this slab with Cl, CO and an adatom, a finer k-mesh than the energies' moved an energy of adsorption by up to 0.01 eV (0.8%), a wider cell (where the site was the same) by 0.009 eV (0.7%), and more held layers by 0.03 eV (2.3%), where the percentages are of those energies' mean size.", "method": "Plane-wave PAW DFT in our DFT code. rev-vdW-DF2 made the structures and vibrations, from starts that learned potentials proposed, and r²SCAN+rVV10, optB88-vdW and RPBE are single points on those structures. optB88-vdW is close kin to rev-vdW-DF2, so their agreement shows little. RPBE has no dispersion, so it binds large fragments too weakly, to the slab and to each other. A star marks what is adsorbed. Energies are electronic, with no zero-point energy unless they say so. PET-MAD ran with D3 dispersion. The slab is Ni56Si64, with its lowest 68 atoms held, in a cell of 1.54 nm² by 27.5 Å, with a dipole correction. Its k-mesh is 2×2 shifted for structures and 3×3 shifted for energies, which are extrapolated from a Gaussian smearing of 0.2 eV. Each energy had a search for lower electronic states. rev-vdW-DF2's also tested for a magnet, and the other methods have spin only where it found one. In a bond or a structure the slab's atoms are marked (s) and the layer's (l), and z is from the slab's highest atom under the layer alone. Atoms count as bonded within 1.22 times the sum of their covalent radii plus 0.1 Å, and hollows of different stacking aren't told apart. Wavenumbers are with the slab held still, so by the reduced mass the stretch of a bond to one of its atoms is too low, by up to about half where that atom is much the lighter. The layer is held still too, so the stretch of a heavy atom's bond to one of its light atoms can be several times too low. The layer's copies are spectators, and whatever the equation names is added to them. Every structure has that same count, which stay whole on the slab but are arranged anew, and its energy is taken against the layer alone, as its own search arranged it, which needn't be the lowest way. What is added can squeeze the spectators into the rest of a small cell, which can cost more than on a wide face at this coverage. Only a metal atom that is added, bare or in a complex, may bond to spectators, and not if one of its ligands is their like. Any other bond to one counts as another species, and so as another step. Whether such a layer would form, or last at a process's temperature, isn't tested here.", "the_layer_alone_in_rev-vdW-DF2": {"copies_by_their_bonds": {"C to 1 Si (×3)": 3}}, "known_errors": ["Against 9 binding energies of H, O and small molecules on Ru, Rh and Ir, derived from measurements, the mean absolute error was 0.33 eV (29% of the mean size) in rev-vdW-DF2, 0.49 (43%) in r²SCAN+rVV10, 0.33 (29%) in optB88-vdW and 0.29 (25%) in RPBE. In rev-vdW-DF2, all of them were too strong. RPBE's error is mostly that of NH₃ and two alkanes, which it binds too weakly or not at all. In rev-vdW-DF2, 7 differences between them of over 0.2 eV (0.61 on average) were 25% off, and 100% had the right sign. So rev-vdW-DF2 missed our pass mark (0.2 eV and 25%, with differences under 50% off and 85% right in sign). Trends between faces are barely tested. No measured case had a halogen, a precursor or a large ligand, or was on Mo or a compound.", "That check is of clean faces. Among spectators only two values were checked, water's binding among O on Ru and CO's barrier to burning among O on Rh (with 0.44 of a layer, against the measured 0.5), and the mean absolute error was 0.18 eV (20% of the mean size) in rev-vdW-DF2, 0.33 (37%) in r²SCAN+rVV10, 0.18 (21%) in optB88-vdW and 0.27 (30%) in RPBE. These are too few for a pass.", "A lower arrangement may exist. A fragment that is no step's reactant has seldom had such a start.", "Of 161 random states and tops on covered faces, a search twice as long from another seed found one lower by over 0.1 eV for 29 (18%), by 1.12 eV at most, and only a higher one for 25. It found one for 1 of the 2 that had none.", "In 14 random cases with no spin in the narrower cells, VASP's r²SCAN+rVV10 gave the saddles' heights over their two ends within 0.008 eV of this program's on average (1.0% of their mean size), and 0.04 eV at worst."], "search": "The learned potential PET-MAD relaxed 56 starts, and then 32 changes to the lowest. The starts brought the free molecule down onto the layer or into a hole in it, or took its poses from the clean face, so a lower form may lie behind a barrier. Another learned potential relaxed the lowest again. DFT relaxed 5 of the proposed structures.", "reaction": "SiH2Cl2(g) → SiH2Cl2*", "its_energy_eV": {"covered": {"rev-vdW-DF2": -0.47, "r²SCAN+rVV10": -0.48, "optB88-vdW": -0.62, "RPBE": 0.31, "range": "0.93 eV, 198% of their mean size (0.15 eV without RPBE)", "signs": "differ, but only by RPBE's"}, "clean": {"rev-vdW-DF2": -0.4, "r²SCAN+rVV10": -0.42, "optB88-vdW": -0.49, "RPBE": 0.21}}, "rise_from_the_clean_face_eV": {"rev-vdW-DF2": -0.06, "r²SCAN+rVV10": -0.06, "optB88-vdW": -0.13, "RPBE": 0.1, "range": "0.23 eV, of values near zero (0.07 eV without RPBE)", "signs": "differ, but only by RPBE's"}, "in_rev-vdW-DF2": {"bonded": "it lies clear of the slab", "bonded_on_the_clean_face": "no bond to the slab", "bonds_to_the_slab_Å": "none, and the nearest contact is 2.75 Å", "own_bonds_Å": {"Cl1–Si2": 2.06, "Si2–H3": 1.48, "Si2–H4": 1.48, "Si2–Cl5": 2.06}, "bader_charge_e": -0.05, "bader_charges_e": {"Cl1": -0.75, "Si2": 2.73, "H3": -0.63, "H4": -0.64, "Cl5": -0.75}, "work_function_eV": {"the_layer_alone": 3.83, "with_it": 3.89}, "wavenumbers_cm-1": "23 33 38 45 54 87 177 489 545 570 686 828 879 2169 2201", "to_the_nearest_spectators_Å": ["H3–H(l) 2.17", "Cl1–H(l) 3.16", "Si2–H(l) 3.17"], "structure_Å": "Cl1 0.00 0.00 3.59; Si2 1.57 -1.34 3.72; H3 1.60 -2.12 2.46; H4 1.38 -2.14 4.95; Cl5 3.36 -0.34 3.89; H(l) 1.85 -4.27 2.35; H(l) -2.27 1.87 4.73; H(l) -0.97 -3.09 2.96"}, "notes": ["Some of the clean face's values are from a cell of another width."], "doubts": ["Some of these results are doubtful; see the notes after them."], "notes_on_the_results": {"doubts": ["In rev-vdW-DF2 2 of 5 starts of SiH2Cl2* didn't stay as they were. The lowest of those became SiHCl2* + H*, 0.42 eV below the given state, which may be short-lived."]}, "run_times": ["a search for a fragment's layers with the learned potential PET-MAD (200 atoms): 2,948 s on 16 vCPUs (AMD EPYC).", "anneals by molecular dynamics, and relaxations with a learned potential, and not DFT (168 atoms): 89 s on one shared H100.", "relaxations with a learned potential, and not DFT, 2 runs (168 to 173 atoms): 2 s each on one shared H100.", "rev-vdW-DF2 relaxation of a slab in our DFT code, 9 runs (168 to 173 atoms): 287 to 1,450 s each on 16 vCPUs (AMD EPYC, Intel Xeon).", "rev-vdW-DF2 single point on a slab in our DFT code, with a search for lower electronic states, 6 runs (168 to 173 atoms): 46 to 1,881 s each on 16 vCPUs (AMD EPYC, Intel Xeon).", "a search for a fragment's poses with the learned potential PET-MAD (125 atoms): 690 s on 16 vCPUs (AMD EPYC).", "a search for a fragment's poses among spectators with the learned potential PET-MAD (173 atoms): 1,598 s on 16 vCPUs (Intel Xeon).", "r²SCAN+rVV10 single point on a slab in our DFT code, with a search for lower electronic states, 4 runs (168 to 173 atoms): 300 to 581 s each on 16 vCPUs (AMD EPYC, Intel Xeon).", "optB88-vdW single point on a slab in our DFT code, with a search for lower electronic states, 4 runs (168 to 173 atoms): 131 to 244 s each on 16 vCPUs (AMD EPYC, Intel Xeon).", "RPBE single point on a slab in our DFT code, with a search for lower electronic states, 4 runs (168 to 173 atoms): 111 to 253 s each on 16 vCPUs (AMD EPYC, Intel Xeon).", "rev-vdW-DF2 force constants of an adsorbate by finite differences in our DFT code (173 atoms): 1,630 s on 16 vCPUs (Intel Xeon).", "rev-vdW-DF2 relaxation with a molecule's height held in our DFT code, with the learned potential PET-MAD choosing the steps, 2 runs (173 atoms): 287 to 396 s each on 16 vCPUs (AMD EPYC)."]}